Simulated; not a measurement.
{"formula": "Re2P", "space_group": "Pnma", "property": "the elastic constants, and the bulk, shear and Young's moduli", "method": {"name": "small strains, starting from the crystal as relaxed in r²SCAN+D4", "program": "our DFT code", "run_in": "r²SCAN+D4", "as_run": ["Our DFT code strained the relaxed crystal, in r²SCAN+D4."], "in_general": "The cell is strained slightly along each independent direction, its atoms are relaxed, and the elastic constants are read from the stresses, in the ground state's own method and magnetic order. The moduli are Hill's means for a dense polycrystal at 0 K. They say how a perfect crystal gives at first, and nothing of when it yields or breaks. Our DFT code, VASP or ABINIT gives the forces and stresses, and our own scripts fit the constants to them. Outside our DFT code they also relax the atoms, and they correct VASP's stress for its cutoff."}, "notes": ["Our DFT code strained the relaxed crystal, in r²SCAN+D4."], "values": {"bulk_modulus_in_GPa": 323, "shear_modulus_in_GPa": 200, "Young's_modulus_in_GPa": 498}, "structure": {"cell": {"a": 5.519, "b": 2.938, "c": 10.026}, "sites": [["Re", "4c", 0.1462, 0.25, 0.2134], ["Re", "4c", 0.1751, 0.25, 0.9354], ["P", "4c", 0.0987, 0.25, 0.602]], "relaxed_in": "r²SCAN+D4", "starting_structure": "a measured one from the Crystallography Open Database"}, "notes_on_the_results": {"notes": ["Elastic constants in GPa (atoms relaxed under strains of about 2%, x along a and y in the plane of a and b): C₁₁ = 686, C₁₂ = 219, C₁₃ = 208, C₂₂ = 533, C₂₃ = 167, C₃₃ = 537, C₄₄ = 227, C₅₅ = 200, C₆₆ = 192.", "A polycrystal, by Hill's mean: bulk modulus 323 GPa, shear modulus 200 GPa, Young's modulus 498 GPa, Poisson's ratio 0.24.", "A scan of these strained cells with the program dftd4 found no sharp step in D4."]}, "run_times": {"this_calculation": ["Our DFT code, r²SCAN+D4 relaxation in a fixed cell for the elastic constants, 7 runs (12 atoms, 1,932 k-points): from 83 s (4 steps) to 3.2 min (6 steps) on 16 vCPUs (AMD EPYC), summing to 17 min.", "dftd4, D4 dispersion coefficients under strain (12 atoms): 2 s on 4 vCPUs (Intel Xeon).", "Together these used 4.6 vCPU-hours."]}}